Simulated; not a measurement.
{"formula": "TiCrRuGa", "space_group": "F-43m", "property": "relaxed structure and formation energy", "method": {"name": "r²SCAN", "program": "dft", "known_error": "On magnetic metals in our tests, it missed measured formation enthalpies by 0.08 eV per atom and volumes by 2% on average. Its competing phases and elements may have used any of our builds. Put on one zero, their energies agreed within 0.13 meV per atom in nine of ten, but about one magnetic run in fifty ended in another state."}, "notes": ["A learned potential took the relaxation's first steps, and DFT finished it. No distortion of lower symmetry was looked for, except any that an order of spins or orbitals brings, so the crystal may be unstable against one.", "The hull is built from a list of measured and predicted phases of these elements, in the same method. Most of those were relaxed by a learned potential and then loosely by DFT, which in a few left the potential's cell as it was.", "In our tests the cohesive energies of 22 transition metals missed by 0.4 eV per atom on average, and a compound carries its elements' errors in proportion.", "Our list of phases has no other structure of this formula, so none was compared.", "r²SCAN puts the magnetic metals Cr, Fe and Co too low in energy beside many of their compounds, so one that has been made can seem unstable, most of all where that element is among its competing phases. In our tests, the formation energies of CoSb, Co₂P, Zr₂Co, HfCo₂, FeGe, FeSi and Cr₃Si lay about 0.1 to 0.2 eV per atom above measured ones, but those of Pt's alloys with Cr or Fe (CrPt₃, FePt, FePt₃ and Fe₃Pt) lay about as far below.", "r²SCAN can give a metal moments that are too large, or that the real one lacks, and can choose the wrong order."], "caution": "Some of these results are doubtful; see the notes after them.", "values": {"formation_energy_eV_per_atom": -0.527, "energy_above_hull_meV_per_atom": 0, "cohesive_energy_eV_per_atom": 4.85, "band_gap_eV": 0.0, "states_at_fermi_level_per_eV_per_atom": 0.04, "unenhanced_sommerfeld_coefficient_mJ_per_K2_per_mol_of_atoms": 0.09, "density_g_per_cm3": 7.96, "volume_Å3_per_atom": 14.11, "magnetic_order": "ferromagnetic", "kind_of_order_is_decided_in_this_method": true, "net_moment_μB_per_formula_unit": 2.99, "dimensions_of_bonding": 3, "is_polar": false, "nearest_neighbours_Å": {"Cr–Ga": 2.64, "Ru–Ga": 2.64, "Ti–Cr": 2.64}, "neighbours": {"Ti": "4 Cr at 2.64 Å, 4 Ru at 2.64 Å and 6 Ga at 3.04 Å", "Cr": "4 Ti at 2.64 Å, 4 Ga at 2.64 Å and 6 Ru at 3.04 Å", "Ru": "4 Ga at 2.64 Å, 4 Ti at 2.64 Å and 6 Cr at 3.04 Å", "Ga": "4 Cr at 2.64 Å, 4 Ru at 2.64 Å and 6 Ti at 3.04 Å"}, "lowest_mixture_of_other_formulas": [{"formula": "Ti3Ru4Ga", "space_group": "R-3m", "share_of_atoms": 0.5, "formation_energy_eV_per_atom": -0.781, "structure_is_by_analogy": true}, {"formula": "Cr4Ga", "space_group": "I4/m", "share_of_atoms": 0.312, "formation_energy_eV_per_atom": -0.062, "structure_is_from": "Alexandria"}, {"formula": "TiGa2", "space_group": "I4_1/amd", "share_of_atoms": 0.188, "formation_energy_eV_per_atom": -0.483, "structure_is_from": "the Materials Project"}], "energy_above_that_mixture_meV_per_atom": -26}, "structure": {"cell": {"a": 6.089}, "sites": [["Ti", "4a", 0, 0, 0], ["Cr", "4c", 0.25, 0.25, 0.25], ["Ru", "4d", 0.75, 0.75, 0.75], ["Ga", "4b", 0.5, 0.5, 0.5]], "relaxed_in": "r²SCAN", "before_relaxation": {"source": "a calculated one from the Open Quantum Materials Database", "space_group": "F-43m", "cell": {"a": 6.108}, "sites": [["Ti", "4a", 0, 0, 0], ["Cr", "4c", 0.25, 0.25, 0.25], ["Ru", "4d", 0.75, 0.75, 0.75], ["Ga", "4b", 0.5, 0.5, 0.5]]}}, "notes_on_the_results": {"notes": ["The states at the Fermi level are averaged over about 0.1 eV. Its bands overlap so little that this average may be what gives it most of them, so they and the Sommerfeld coefficient are only rough.", "The formation energy is relative to ω-Ti (lower in r²SCAN than its usual form), antiferromagnetic bcc Cr, hcp Ru and α-Ga.", "It has no gap, as the valence and conduction bands overlap, by at least 0.14 eV."]}, "run_times": {"relaxation_and_ground_state": ["The learned potential PET-OMat, first guess at the structure, which DFT may not use (4 atoms): 9 s on 4 vCPUs (AMD EPYC).", "r²SCAN single point, 6 runs (spin-polarised): from 4 s (4 atoms, 6×6×6 k-mesh) to 22 s (8 atoms, 512 k-points, light settings) on 4 vCPUs (AMD EPYC), summing to 75 s.", "r²SCAN single point, 2 runs (16 atoms, 256 k-points, spin-polarised, light settings): 13 s each on 16 vCPUs (AMD EPYC).", "r²SCAN relaxation (4 atoms, 9×9×9 k-mesh, spin-polarised, 4 steps): 16 s on 4 vCPUs (Intel Xeon).", "r²SCAN relaxation, 2 runs (spin-polarised): 9 s (4 atoms, 16×16×16 k-mesh, 2 steps) and 10 s (8 atoms, 196 k-points, 5 steps) on 16 vCPUs (AMD EPYC).", "r²SCAN single point with band energies, 4 runs (4 atoms, 16×16×16 k-mesh, spin-polarised): from 17 s (bands at 7 k-points) to 24 s (bands at 132 k-points) on 4 vCPUs (AMD EPYC), summing to 83 s.", "r²SCAN single point with band energies (4 atoms, 16×16×16 k-mesh, bands at 414 k-points, spin-polarised): 14 s on 16 vCPUs (AMD EPYC).", "Together these used 28 vCPU-minutes."]}}